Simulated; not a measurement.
{"fragment": "Rh(CH3C(O)CHC(CH2)O)(acac)", "formula": "RhC10H13O4", "abbreviations": {"acac": "acetylacetonate, C5H7O2"}, "face": "Rh(211)", "about": "Part of a network of reactions for the thermal atomic layer deposition of Rh on itself. The slab was cut from the crystal at rev-vdW-DF2's lattice (a = 3.811 Å), and is 8.4 Å thick, with its lowest 50% of atoms held. It has (111) terraces three atoms wide, between (100) steps. In rev-vdW-DF2's tests of this slab with Cl, CO and an adatom, a finer k-mesh than the energies' moved an energy of adsorption by up to 0.02 eV (1.3%), a wider cell (where the site was the same) by 0.006 eV (0.4%), and more held layers by 0.03 eV (1.7%), where the percentages are of those energies' mean size. The clean slab has no moment in rev-vdW-DF2, but r²SCAN+rVV10 has a magnetic state that is 2 meV an atom lower, which isn't used.", "method": "Plane-wave PAW DFT. rev-vdW-DF2 made the structures and vibrations, from starts that learned potentials proposed, and r²SCAN+rVV10, optB88-vdW and RPBE are single points on those structures. optB88-vdW is close kin to rev-vdW-DF2, so their agreement shows little, and RPBE has no dispersion, so it binds large fragments too weakly. A star marks what is adsorbed. Each fragment is alone in its cell on a clean face, where a film that grows is crowded and rough. Energies are electronic, with no zero-point energy unless they say so. The slab is Rh120, with its lowest 60 atoms held, in a cell of 1.78 nm² by 25 Å, with a dipole correction. Its k-mesh is 2×2 shifted for structures and 2×2 shifted for energies, which are extrapolated from a Gaussian smearing of 0.2 eV. Each energy had a search for lower electronic states. rev-vdW-DF2's also tested for a magnet, and the other methods have spin only where it found one. Free molecules and solids were relaxed in rev-vdW-DF2 too, in cells and meshes of their own, and each method has one cutoff for them and the slab. Atoms count as bonded within 1.22 times the sum of their covalent radii plus 0.1 Å, and hollows of different stacking aren't told apart. Wavenumbers are with the slab held still, so by the reduced mass the stretch of a bond to one of its atoms is too low, by up to about half where that atom is much the lighter.", "search": "The learned potential PET-MAD relaxed 112 starts, which were made by docking it at random sites. It then tried 96 changes to the lowest. Another learned potential relaxed 144 more starts. DFT relaxed 4 of the proposed structures.", "known_errors": ["Against 9 binding energies of H, O and small molecules on Ru, Rh and Ir, derived from measurements, the mean absolute error was 0.33 eV (29% of the mean size) in rev-vdW-DF2, 0.49 (43%) in r²SCAN+rVV10, 0.33 (29%) in optB88-vdW and 0.29 (25%) in RPBE. In rev-vdW-DF2, all of them were too strong. RPBE's error is mostly that of NH₃ and two alkanes, which it binds too weakly or not at all. In rev-vdW-DF2, 7 differences between them of over 0.2 eV (0.61 on average) were 25% off, and 100% had the right sign. So rev-vdW-DF2 missed our pass mark (0.2 eV and 25%, with differences under 50% off and 85% right in sign). Trends between faces are barely tested. No measured case had a halogen, a precursor or a large ligand, or was on Mo or a compound.", "In all 26 whole reactions that were checked against tabulated enthalpies (of metal halides, carbonyls and RuO₄), all four methods put the way from the gaseous precursor to the film too far uphill, by a mean 1.6 to 1.9 eV a molecule (47% to 57% of the mean size). Their spread doesn't show this error, and how it's shared among the steps is unknown.", "A random 75 early fragments were searched again, about three times as hard and from another seed. In rev-vdW-DF2 that found a state over 0.1 eV lower (3% of a mean formation energy) in 6 of them, by at most 0.8 eV. The larger ones among them had had about 50 to 65 starts on PET-MAD, where later ones have 112."], "first_starts_that_became_something_else_on_PET-MAD": {"Rh(CH3C(O)CC(CH2)O)(acac)* + H*": 2, "Rh(acac)* + CH3C(O)CHC(CH2)O*": 1, "Rh(CH3C(O)CC(CH3)O)(CH3C(O)CHC(CH)O)* + 2 H*": 1, "Rh(CH3C(O)CHC(CH)O)(acac)* + H*": 1, "others": 1}, "formation_energy_eV": {"reaction": "Rh(solid) + 10 CH4(g) + 4 H2O(g) → Rh(CH3C(O)CHC(CH2)O)(acac)* + 17.5 H2(g)", "rev-vdW-DF2": 8.16, "r²SCAN+rVV10": 8.8, "optB88-vdW": 7.82, "RPBE": 12.9, "range": "5.08 eV, 54% of their mean size (0.98 eV without RPBE)", "signs": "agree"}, "in_rev-vdW-DF2": {"bonded": "Rh to 5 Rh; C to 1 Rh (×5); O to 1 Rh (×3)", "bonds_to_the_slab_Å": {"Rh1–Rh(s)": [2.57, 2.63, 2.63, 2.67, 2.74], "C2–Rh(s)": [2.11], "C5–Rh(s)": [2.42], "C7–Rh(s)": [2.18], "O14–Rh(s)": [2.29], "C19–Rh(s)": [2.29], "O20–Rh(s)": [2.0], "C21–Rh(s)": [2.19], "O28–Rh(s)": [2.39]}, "own_bonds_Å": {"C2–C5": 1.47, "Rh1–O6": 2.09, "C5–O6": 1.29, "C5–C7": 1.47, "C7–C9": 1.43, "C9–C10": 1.5, "Rh1–O14": 2.22, "C9–O14": 1.3, "C15–C19": 1.51, "C19–O20": 1.32, "C19–C21": 1.45, "C21–C23": 1.44, "C23–C24": 1.5, "Rh1–O28": 2.21, "C23–O28": 1.28}, "bader_charge_e": -0.7, "bader_charges_e": {"Rh1": 0.55, "C2": -0.13, "C5": 0.71, "O6": -1.03, "C7": -0.12, "C9": 0.69, "C10": 0.01, "O14": -1.05, "C15": 0.02, "C19": 0.63, "O20": -1.01, "C21": -0.11, "C23": 0.78, "C24": -0.01, "O28": -1.07}, "work_function_eV": {"clean": 5.14, "with_it": 4.52}, "d_band_centre_of_the_bonded_atoms_when_clean_eV": -1.7, "largest_move_of_a_slab_atom_Å": 0.11, "wavenumbers_cm-1": "61 64 68 75 81 95 97 109 123 132 142 150 160 170 186 191 210 232 237 261 297 309 322 370 380 392 396 402 483 500 507 527 572 610 614 628 659 820 835 861 874 890 899 924 966 979 985 988 990 995 1006 1142 1146 1194 1205 1278 1318 1334 1341 1344 1360 1369 1388 1401 1407 1412 1415 1420 1422 1425 1433 2916 2917 2931 2964 2968 2978 2997 3028 3038 3040 3056 3058 3062", "poses_and_their_eV_above_it_on_the_structures_mesh": [["Rh to 5 Rh; C to 1 Rh (×5); O to 1 Rh (×3)", 0.0], ["Rh to 1 Rh; C to 1 Rh (×5); O to 1 Rh", 0.1], ["Rh to 1 Rh; C to 1 Rh (×5); O to 1 Rh", 0.11], ["Rh to 2 Rh; C to 1 Rh (×5); O to 1 Rh (×2)", 0.36]], "structure_Å": "Rh1 0.00 0.00 0.82; C2 -0.67 -3.84 2.02; H3 0.36 -4.19 2.15; H4 -1.41 -4.39 2.62; C5 -0.80 -2.38 2.08; O6 0.27 -1.64 2.09; C7 -2.14 -1.81 2.20; H8 -2.94 -2.52 2.45; C9 -2.48 -0.43 2.39; C10 -3.83 -0.08 2.94; H11 -4.61 -0.77 2.55; H12 -4.10 0.95 2.68; H13 -3.81 -0.18 4.03; O14 -1.65 0.56 2.20; C15 6.11 2.10 2.50; H16 6.10 3.20 2.46; H17 6.33 1.78 3.53; H18 6.91 1.73 1.84; C19 4.79 1.50 2.08; O20 4.77 0.18 1.99; C21 3.59 2.31 2.20; H22 3.74 3.29 2.65; C23 2.21 1.88 2.11; C24 1.12 2.81 2.55; H25 0.30 2.82 1.81; H26 0.70 2.41 3.49; H27 1.48 3.83 2.73; O28 1.89 0.71 1.70; Rh(s) -0.15 1.46 -1.35; Rh(s) 0.38 -1.22 -1.41; Rh(s) 2.24 0.55 -0.66; Rh(s) -2.34 1.05 0.07; Rh(s) -1.89 -1.66 0.05; Rh(s) -1.31 -4.29 0.06; Rh(s) 4.10 2.36 0.07; Rh(s) 4.65 -0.33 0.06"}, "run_times": ["a search for a fragment's poses with the learned potential PET-MAD (148 atoms): 1,260 s on 16 vCPUs (Intel Xeon).", "relaxations with a learned potential, and not DFT (148 atoms): 31 s on one shared H100.", "rev-vdW-DF2 relaxation of a slab, 5 runs (120 to 148 atoms): 124 to 979 s each on 16 vCPUs (AMD EPYC, Intel Xeon).", "rev-vdW-DF2 single point on a slab, with a search for lower electronic states, 3 runs (120 to 148 atoms): 351 to 678 s each on 16 vCPUs (AMD EPYC, Intel Xeon).", "r²SCAN+rVV10 single point on a slab, with a search for lower electronic states, 2 runs (120 to 148 atoms): 279 to 295 s each on 16 vCPUs (AMD EPYC).", "optB88-vdW single point on a slab, with a search for lower electronic states, 2 runs (120 to 148 atoms): 85 to 901 s each on 16 vCPUs (AMD EPYC, Intel Xeon).", "RPBE single point on a slab, with a search for lower electronic states, 2 runs (120 to 148 atoms): 174 to 184 s each on 16 vCPUs (Intel Xeon).", "rev-vdW-DF2 force constants of an adsorbate by finite differences in the DFT code, 5 runs (148 atoms): 1,500 to 3,696 s each on 16 vCPUs (AMD EPYC, Intel Xeon)."]}